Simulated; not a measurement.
{"formula": "CsRb3Mg2Sn2", "space_group": "Pm", "property": "effective masses", "method": {"name": "r²SCAN without spin–orbit coupling or phonons, as the bare bands' conductivity masses, averaged over each edge's carriers at 300 K", "program": "The DFT code and BoltzTraP2 26.3.1", "known_error": "In our tests against HSE06 with spin–orbit coupling, r²SCAN's mean masses were 8% off for the electrons of 12 semiconductors and 13% off for the holes of nine, which were mostly too light."}, "notes": ["A carrier's mass is the harmonic mean over directions.", "The distance to the next band is the least at one k-point, among the states within 0.1 eV of the edge.", "A density-of-states mass gives the effective density of states at 300 K, and can lie under the conductivity mass where a band isn't parabolic.", "Coordinates of k are in the reciprocal axes of the conventional cell."], "caution": "The crystal's structure or ground state is in some doubt; see the notes after the results.", "structure": {"cell": {"a": 7.29, "b": 6.745, "c": 7.497, "beta": 104.75}, "sites": [["Cs", "1a", 0, 0, 0], ["Rb", "1a", 0.3424, 0, 0.6679], ["Rb", "1b", 0.0772, 0.5, 0.3886], ["Rb", "1b", 0.7355, 0.5, 0.7228], ["Mg", "2c", 0.5417, 0.2501, 0.1968], ["Sn", "1a", 0.7783, 0, 0.4499], ["Sn", "1b", 0.3011, 0.5, 0.9465]], "relaxed_in": "r²SCAN", "starting_structure": "a calculated one from the Open Quantum Materials Database"}, "values": {"electron_mass_mₑ": 0.32, "electron_masses_by_direction_mₑ": {"along b": 0.22, "at 9° from [10−1]": 0.34, "at 7° from [101]": 0.58}, "electron_density_of_states_mass_mₑ": 0.29, "effective_density_of_conduction_states_at_300_K_per_cm3": 3.8e+18, "conduction_bottom_at": "Γ", "distance_to_the_next_conduction_band_eV": 0.13, "hole_mass_mₑ": 1.8, "hole_masses_by_direction_mₑ": {"at 11° from [10−1]": 0.99, "along b": 2.4, "at 13° from [101]": 5.0}, "hole_density_of_states_mass_mₑ": 2.8, "effective_density_of_valence_states_at_300_K_per_cm3": 1.2e+20, "valence_top_at": "zone-boundary point k = (0.5, 0, −0.5)", "distance_to_the_next_valence_band_eV": 0.19}, "ground_state": {"method": "r²SCAN", "program": "dft", "energy_above_hull_meV_per_atom": 3, "magnetic_order": "none"}, "notes_on_the_results": {"notes": ["The remaining notes are on the crystal's structure and ground state.", "In r²SCAN, a gap as narrow as this crystal's is often half the real one, or less."]}, "run_times": {"this_property": ["r²SCAN single point with band energies (8 atoms, 72 k-points, bands at 50 k-points): 33 s on 4 vCPUs (Intel Xeon).", "r²SCAN single point with band energies, 5 runs (8 atoms, 72 k-points): from 7 s (bands at 81 k-points) to 19 s (bands at 296 k-points) on 16 vCPUs, summing to 65 s.", "BoltzTraP2, band interpolation and Boltzmann transport (8 atoms, 6 bands, 650 irreducible k-points): 28 s on 4 vCPUs (AMD EPYC).", "Together these used 21 vCPU-minutes."]}}